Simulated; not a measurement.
{"formula": "Cs2NaTmBr6", "space_group": "Fm-3m", "property": "effective masses", "method": {"name": "r²SCAN+rVV10 without spin–orbit coupling or phonons, as the bare bands' conductivity masses, averaged over each edge's carriers at 300 K", "program": "Our DFT code and BoltzTraP2 26.3.1", "known_error": "We have no test with 4f electrons in the core, and in our tests against HSE06 with spin–orbit coupling, r²SCAN's mean masses were 8% off for the electrons of 12 semiconductors and 13% off for the holes of nine, which were mostly too light."}, "notes": ["The distance to the next band is the least at one k-point, among the states within 0.1 eV of the edge.", "Real 4f levels, which are left out, can lie within the gap, and then take the place of a band edge.", "Spin–orbit coupling splits a degenerate valence top, and in our tests on nine cubic crystals made the holes' density-of-states mass 1.8 times lighter.", "The remaining notes are on the crystal's structure and ground state.", "Tm is calculated as trivalent, with its 4f electrons held in the core, so their moment and levels are left out. Its PAW file is pslibrary's, regenerated with an added f projector that was set by agreement with VASP.", "Tm's empty 4f level may really lie below the conduction band, and narrow the gap.", "The gap in r²SCAN+rVV10 is usually too narrow, unless a real 4f level lies inside it."], "structure": {"cell": {"a": 11.139}, "sites": [["Cs", "8c", 0.25, 0.25, 0.25], ["Na", "4a", 0, 0, 0], ["Tm", "4b", 0.5, 0.5, 0.5], ["Br", "24e", 0.2551, 0, 0]], "relaxed_in": "r²SCAN+rVV10", "starting_structure": "a calculated one from the Open Quantum Materials Database"}, "values": {"electron_mass_mₑ": 1.4, "electron_density_of_states_mass_mₑ": 3.5, "effective_density_of_conduction_states_at_300_K_per_cm3": 1.6e+20, "conduction_bottom_at": "Γ", "distance_to_the_next_conduction_band_eV": 0.0, "hole_mass_mₑ": 1.8, "hole_density_of_states_mass_mₑ": 6.8, "effective_density_of_valence_states_at_300_K_per_cm3": 4.5e+20, "valence_top_at": "Γ", "distance_to_the_next_valence_band_eV": 0.0}, "ground_state": {"method": "r²SCAN+rVV10", "program": "our DFT code", "energy_above_hull_meV_per_atom": 0, "magnetic_order_without_4f_moments": "none"}, "notes_on_the_results": {"notes": ["Three bands meet at the conduction bottom, to within 5 meV.", "Three bands meet at the valence top, to within 5 meV."]}, "run_times": {"this_property": ["Our DFT code, r²SCAN+rVV10 single point with band energies, 3 runs (10 atoms, 3×3×3 k-mesh): from 5 s (bands at 1 k-point) to 14 s (bands at 16 k-points) on 4 vCPUs (Intel Xeon), summing to 32 s.", "Our DFT code, r²SCAN+rVV10 single point with band energies, 4 runs (10 atoms, 3×3×3 k-mesh): from 8 s (bands at 76 k-points) to 20 s (bands at 320 k-points) on 16 vCPUs (Intel Xeon), summing to 54 s.", "BoltzTraP2, band interpolation and Boltzmann transport (10 atoms, 10 bands, 246 irreducible k-points): 15 s on 4 vCPUs (Intel Xeon).", "Together these used 18 vCPU-minutes."]}}